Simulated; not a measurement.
{"material": "Au(001) on TiO₂(001) (anatase structure)", "family": "metal films on oxides and halides", "design": {"metal": "Au(001)", "substrate": "anatase(001)"}, "interface": "Au(001) on TiO₂(001) (anatase structure)", "metal_structure": "fcc", "model": "A clean film on a clean face, at 0 K. It is strained to a common cell with at least six of its atoms to a layer, and never to a smaller one or a multiple of that, even where the two lattices match, so it usually meets the face at many different sites. The work of adhesion is the work to part them, or twice the metal's surface energy if that is less. The contact angle follows from it by the Young–Dupré equation.", "method": "r²SCAN+rVV10 with PAW at 450 eV, in the DFT code. The learned potential PET-MAD searched for the face's reconstruction and the film's placing, and DFT relaxed the lowest that it found, with the ceramic's lower half held and the film's outer layers rigid. There is no dipole correction. Each material's crystal and surface energy, and an insulator's band edges, were calculated once beforehand, and aren't among this design's timed runs.", "check_against_measurements": {"summary": "The work of adhesion was compared with published wetting, mostly read at second hand (Harding 1970, Ogino 1973, Li 1992, Gladkikh 2015, and others). Nearly all is of liquid drops, whose works were divided by 0.78, the median ratio of the liquids' measured tensions to the calculated surface energies. On 46 pairs, changes were 0.73 J/m² off, against 0.84 for predicting none, but changes of substrate alone were no better than predicting none, and Fe, Co and Ni on silica came out about 1 J/m² too low. So the least change is supported only for a change of metal. A single contact angle, fitted to all pairs, does better, at 0.60. Pairs that reacted in the laboratory were left out, though some are allowed here, such as Ti on MgO. The angle was not scored, and the height and the barrier are unchecked. Three pairs that were found later, on Y₂O₃ and BaTiO₃, were missed by 0.4 to 0.6 J/m², and leave those figures nearly as they are. Only 16 of the listed crystals were compared, so the rest are unchecked, as are films of Sb, Bi and compounds.", "properties": {"work of adhesion": {"bar": "missed, with an error in a change of 0.73 J/m² where at most 0.45 was allowed, and 73% of signs right where 80% were needed", "least_change_taken_as_resolved": "0.8 J/m²"}}, "failed": {"a work of adhesion's change between two substrates": "an error in a change of 0.68 J/m², against a bar of 0.45 and 0.60 for predicting no change"}}, "known_limit": "The work to part is the strained film's, while the metal's surface energy is the unstrained one. The contact angle, the cap on the work of adhesion and any interface energy therefore mix the two, and may be biased where the strain changes the film's area by over 5%, as it does in this cell. The size of that bias wasn't calculated.", "warnings": ["A barrier below about 1 eV may be no barrier at all, since r²SCAN's Fermi level stops near its own conduction edge, which lies up to 0.8 eV below HSE06's.", "There is no Hubbard U, and no spin unless the metal is a magnet, so electrons that pass to the oxide's cations are poorly described."], "work_of_adhesion_J_per_m2": 0.83, "work_to_part_J_per_m2": 0.83, "work_to_part_before_sides_relax_J_per_m2": 0.94, "work_to_part_by_PET_MAD_J_per_m2": 0.44, "given_back_as_sides_relax_J_per_m2": {"film": 0.02, "ceramic": 0.09}, "contact_angle_degrees": 114, "metal_surface_energy_J_per_m2": 1.39, "ceramic_surface_energy_mean_of_both_faces_J_per_m2": 1.35, "first_layer_above_highest_ceramic_atom_angstrom": 2.15, "first_layer_to_nearest_ceramic_atom": {"Au–O": {"least_angstrom": 2.32, "mean_angstrom": 2.76, "film_atoms": 8, "film_atoms_near_the_least": 4, "near_means_within_angstrom": 0.35}, "Au–Ti": {"least_angstrom": 2.84, "mean_angstrom": 3.1, "film_atoms": 8, "film_atoms_near_the_least": 4, "near_means_within_angstrom": 0.35}}, "in_the_top_angstrom_of_a_cell_of_the_bare_face": "2 O and 1 Ti", "area_angstrom2": 71.3, "film_principal_strains": [0.0295, 0.0295], "angle_as_laid_between_film_shortest_in_plane_bond_and_face_shortest_repeat_degrees": 18.4, "k_mesh": [3, 3, 1], "electron_barrier_with_HSE06_edges_eV": 0.39, "ceramic_HSE06_gap_on_its_mesh_eV": 3.67, "barrier_range_over_the_middle_atoms_eV": 0.27, "barrier_definition": "The bulk's HSE06 conduction edge, lined up on the electrostatic potential at the slab's middle atoms, less the slab's r²SCAN+rVV10 Fermi level. The range is the span of those atoms' line-ups. That span is between single sites of a thin, relaxed slab, and isn't the mean's error. In 173 test designs the innermost atoms alone moved the mean by at most about 0.25 eV.", "bulk_HSE06_and_r2SCAN_edges_seconds_on_16_CPUs": 140, "structure_relaxed_by_PET_MAD": {"cell_angstrom": [[3.776, 7.551, 0.0], [-7.551, 3.776, 0.0], [0.0, 0.0, 27.4]], "elements": ["O", "O", "O", "O", "O", "Ti", "Ti", "Ti", "Ti", "Ti", "O", "O", "O", "O", "O", "O", "O", "O", "O", "O", "Ti", "Ti", "Ti", "Ti", "Ti", "O", "O", "O", "O", "O", "O", "O", "O", "O", "O", "Ti", "Ti", "Ti", "Ti", "Ti", "O", "O", "O", "O", "O", "O", "O", "O", "O", "O", "Ti", "Ti", "Ti", "Ti", "Ti", "O", "O", "O", "O", "O", "Au", "Au", "Au", "Au", "Au", "Au", "Au", "Au", "Au", "Au", "Au", "Au", "Au", "Au", "Au", "Au", "Au", "Au", "Au", "Au", "Au", "Au", "Au", "Au", "Au", "Au", "Au", "Au", "Au", "Au", "Au", "Au"], "positions_angstrom": [[-3.775, 5.462, 5.5], [-3.775, 9.238, 5.5], [0.001, 1.686, 5.5], [0.001, 5.462, 5.5], [0.001, 9.238, 5.5], [-3.775, 3.813, 6.056], [-3.775, 7.588, 6.056], [0.001, 0.037, 6.056], [0.001, 3.813, 6.056], [0.001, 7.588, 6.056], [-1.887, 3.582, 6.418], [-1.887, 7.357, 6.418], [-5.663, 3.582, 6.418], [-5.663, 7.357, 6.418], [1.888, 7.357, 6.418], [-3.775, 3.867, 7.98], [-3.775, 7.643, 7.98], [0.0, 0.092, 7.98], [0.0, 3.867, 7.98], [0.0, 7.643, 7.98], [-1.887, 3.743, 8.373], [-1.887, 7.518, 8.373], [-5.662, 3.743, 8.373], [-5.662, 7.518, 8.373], [1.889, 7.518, 8.373], [-1.888, 5.664, 8.784], [-1.888, 9.439, 8.784], [-5.664, 5.664, 8.784], [1.888, 5.664, 8.784], [-1.888, 1.888, 8.784], [-1.886, 3.771, 10.366], [-1.871, 7.549, 10.374], [-5.66, 3.769, 10.372], [1.917, 3.774, 10.371], [1.912, 7.553, 10.375], [-1.869, 5.629, 10.755], [-1.905, 9.403, 10.765], [-5.644, 5.629, 10.754], [1.928, 5.626, 10.76], [-1.873, 1.856, 10.758], [-3.756, 5.693, 11.154], [-3.761, 9.477, 11.184], [0.01, 1.98, 11.157], [0.031, 5.713, 11.166], [-3.775, 1.924, 11.196], [-1.853, 5.53, 12.717], [-1.896, 9.347, 12.762], [-5.656, 5.541, 12.71], [1.912, 5.579, 12.748], [-1.872, 1.822, 12.735], [-3.757, 5.597, 13.096], [-3.767, 9.598, 13.169], [0.018, 1.988, 13.086], [0.021, 5.703, 13.088], [-3.773, 1.875, 13.103], [-3.746, 3.65, 13.694], [-3.739, 7.268, 13.732], [-3.77, 11.314, 13.458], [0.027, 3.75, 13.577], [-0.009, 7.501, 13.614], [-3.682, 16.051, 15.858], [-2.848, 13.102, 15.959], [-7.647, 17.825, 15.847], [-6.54, 14.983, 15.8], [-5.578, 12.234, 15.936], [-0.95, 16.979, 15.925], [-9.545, 14.04, 15.917], [-4.711, 18.863, 15.82], [-2.873, 17.876, 17.846], [-1.878, 15.035, 17.873], [-6.572, 19.69, 17.83], [-5.67, 16.93, 17.755], [-4.75, 14.171, 17.833], [-3.766, 11.257, 17.92], [-8.431, 15.982, 17.813], [-7.553, 13.162, 17.829], [-3.771, 15.984, 19.85], [-2.827, 13.152, 19.85], [-7.546, 17.872, 19.85], [-6.602, 15.04, 19.85], [-5.658, 12.208, 19.85], [-0.939, 16.928, 19.85], [-9.434, 14.096, 19.85], [-4.714, 18.816, 19.85], [-2.827, 17.872, 21.9], [-1.883, 15.04, 21.9], [-6.602, 19.76, 21.9], [-5.658, 16.928, 21.9], [-4.714, 14.096, 21.9], [-3.771, 11.265, 21.9], [-8.49, 15.984, 21.9], [-7.546, 13.152, 21.9]]}, "structure_relaxed_by_DFT": {"cell_angstrom": [[3.776, 7.551, 0.0], [-7.551, 3.776, 0.0], [0.0, 0.0, 27.4]], "elements": ["O", "O", "O", "O", "O", "Ti", "Ti", "Ti", "Ti", "Ti", "O", "O", "O", "O", "O", "O", "O", "O", "O", "O", "Ti", "Ti", "Ti", "Ti", "Ti", "O", "O", "O", "O", "O", "O", "O", "O", "O", "O", "Ti", "Ti", "Ti", "Ti", "Ti", "O", "O", "O", "O", "O", "O", "O", "O", "O", "O", "Ti", "Ti", "Ti", "Ti", "Ti", "O", "O", "O", "O", "O", "Au", "Au", "Au", "Au", "Au", "Au", "Au", "Au", "Au", "Au", "Au", "Au", "Au", "Au", "Au", "Au", "Au", "Au", "Au", "Au", "Au", "Au", "Au", "Au", "Au", "Au", "Au", "Au", "Au", "Au", "Au", "Au"], "positions_angstrom": [[-3.775, 5.462, 5.5], [-3.775, 9.238, 5.5], [0.001, 1.686, 5.5], [0.001, 5.462, 5.5], [0.001, 9.238, 5.5], [-3.775, 3.813, 6.056], [-3.775, 7.588, 6.056], [0.001, 0.037, 6.056], [0.001, 3.813, 6.056], [0.001, 7.588, 6.056], [-1.887, 3.582, 6.418], [-1.887, 7.357, 6.418], [-5.663, 3.582, 6.418], [-5.663, 7.357, 6.418], [1.888, 7.357, 6.418], [-3.775, 3.867, 7.98], [-3.775, 7.643, 7.98], [0.0, 0.092, 7.98], [0.0, 3.867, 7.98], [0.0, 7.643, 7.98], [-1.887, 3.743, 8.373], [-1.887, 7.518, 8.373], [-5.662, 3.743, 8.373], [-5.662, 7.518, 8.373], [1.889, 7.518, 8.373], [-1.888, 5.664, 8.784], [-1.888, 9.439, 8.784], [-5.664, 5.664, 8.784], [1.888, 5.664, 8.784], [-1.888, 1.888, 8.784], [-1.892, 3.77, 10.359], [-1.876, 7.546, 10.362], [-5.67, 3.768, 10.363], [1.892, 3.771, 10.361], [1.9, 7.549, 10.364], [-1.88, 5.637, 10.765], [-1.906, 9.41, 10.773], [-5.669, 5.636, 10.766], [1.913, 5.633, 10.769], [-1.882, 1.862, 10.769], [-3.772, 5.699, 11.155], [-3.771, 9.454, 11.177], [-0.003, 1.953, 11.169], [0.011, 5.704, 11.168], [-3.777, 1.925, 11.196], [-1.876, 5.568, 12.725], [-1.894, 9.358, 12.743], [-5.666, 5.568, 12.718], [1.894, 5.602, 12.736], [-1.883, 1.825, 12.74], [-3.776, 5.678, 13.09], [-3.772, 9.56, 13.161], [0.001, 1.979, 13.118], [0.011, 5.719, 13.095], [-3.78, 1.913, 13.113], [-3.766, 3.676, 13.646], [-3.766, 7.39, 13.62], [-3.774, 11.291, 13.464], [0.011, 3.755, 13.55], [-0.013, 7.512, 13.6], [-3.703, 16.065, 15.795], [-2.816, 13.108, 15.867], [-7.636, 17.829, 15.807], [-6.493, 15.036, 15.716], [-5.55, 12.281, 15.81], [-0.978, 16.971, 15.869], [-9.568, 14.018, 15.81], [-4.773, 18.854, 15.726], [-2.876, 17.923, 17.718], [-1.895, 15.04, 17.768], [-6.587, 19.71, 17.733], [-5.669, 16.939, 17.668], [-4.737, 14.154, 17.729], [-3.776, 11.268, 17.793], [-8.447, 15.943, 17.7], [-7.55, 13.169, 17.669], [-3.778, 15.987, 19.666], [-2.835, 13.155, 19.666], [-7.554, 17.874, 19.666], [-6.61, 15.043, 19.666], [-5.666, 12.211, 19.666], [-0.947, 16.93, 19.666], [-9.442, 14.099, 19.666], [-4.722, 18.818, 19.666], [-2.835, 17.874, 21.716], [-1.891, 15.043, 21.716], [-6.61, 19.762, 21.716], [-5.666, 16.93, 21.716], [-4.722, 14.099, 21.716], [-3.778, 11.267, 21.716], [-8.498, 15.987, 21.716], [-7.554, 13.155, 21.716]]}, "run_times": ["search of a film's placings with PET-MAD (92 atoms): 62 s on 16 vCPUs (AMD EPYC).", "r²SCAN+rVV10 relaxation of a slab, 5 runs (32 to 92 atoms): 27 to 324 s each on 16 vCPUs (AMD EPYC, Intel Xeon).", "r²SCAN+rVV10 levels of a slab (92 atoms): 54 s on 16 vCPUs (AMD EPYC)."]}